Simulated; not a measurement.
{"material": "amorphous Si₆₀La₂₅Al₁₅ oxynitride with 48% N", "family": "silicate glasses and oxynitrides", "design": {"base": "Si", "second": "Al", "second_percent": 15, "third": "La", "third_percent": 25, "fourth": null, "fourth_percent": 0, "nitrogen": 48}, "nominal_atomic_percent": {"Al": 6.12, "La": 10.2, "N": 28.42, "O": 30.79, "Si": 24.47}, "method": "One cell of this glass, which learned potentials quenched from the melt and DFT then relaxed. One cell's values scatter about the glass's. Springs kept the hot anions from pairing. So fast a quench leaves more disorder than a real glass has, and the composition may really crystallise or unmix. VASP then calculated the cells in r²SCAN+rVV10 at one k-point, without spin. A cell counts as relaxed if no force is over 0.15 eV/Å. A learned potential proposes how the ions follow a strain or a field, and directions in which it slides are pinned. That can leave one cell's modulus a fifth too high. The moduli are Voigt's averages, an upper bound. Neighbours are counted within 1.32 times the cation's usual distance to its three nearest anions, and their means are over the cations. The mean bond length averages each kind of bond's median. The formation energy is from the elements' crystals and molecules, whose runs had their own cutoff and k-meshes, with no correction. The electrons' responses are plain r²SCAN's. The spectrum is of independent electrons on a finer mesh, with the empty bands raised by HSE06's shift. Tauc's line is fitted where α is 30,000 to 200,000 per cm, and no gap is given where it ends well below the cells' lowest transitions. The index is at 633 nm, from ε∞ in a finite field, with that spectrum's dispersion.", "check_against_measurements": {"summary": "Against measurements on dense films and bulk glasses of oxides and oxynitrides, this method's mean error, and its root-mean-square error in a change, were: density 1% low and 5% (45 cases); Young's modulus 18% low and 21% (29 cases); index 1% high and 3% (34 cases); dielectric constant κ 3% low and 37% (76 cases); Tauc gap 13% low and 23% (31 cases, and 1 with no value). Over amorphous materials of all sorts, they were 1% high and 2% for 50 bond lengths, and 1% high and 13% for 53 coordination numbers. No formation energy or thermal conductivity was compared.", "properties": {"density": {"bar": "met", "least_change_taken_as_resolved": "12%"}, "Young's modulus": {"bar": "missed, with an error in a change of 21% (23% among films), against a bar of 11% and 64% for predicting no change", "least_change_taken_as_resolved": "26%"}, "refractive index": {"bar": "missed, with an error in a change of 4.1% among films, against a bar of 3.5% and 19% for predicting no change", "least_change_taken_as_resolved": "7%"}, "dielectric constant κ": {"bar": "missed, with an error in a change of 37% (45% among films), against a bar of 15% and 90% for predicting no change", "least_change_taken_as_resolved": "45%"}, "Tauc gap": {"bar": "missed, with an error in a change of 23%, against a bar of 9% and 39% for predicting no change", "least_change_taken_as_resolved": "26%"}, "mean bond length": {"bar": "missed, with an error in a change of 2.7% among films, against a bar of 2% and 22% for predicting no change", "least_change_taken_as_resolved": "4%"}, "mean coordination number": {"bar": "missed, with an error in a change of 13% (15% among films), against a bar of 10% and 69% for predicting no change", "least_change_taken_as_resolved": "17%"}}}, "atoms_in_the_cell": {"Al": 6, "La": 10, "N": 28, "O": 32, "Si": 25}, "density_g_per_cm3": 4.021, "youngs_modulus_gpa": 133.528, "mean_coordination": 4.902, "mean_bond_length_angstrom": 2.028, "formation_energy_ev_per_atom": -2.333, "bulk_modulus_gpa": 112.835, "shear_modulus_gpa": 51.248, "failures": [], "structure_from_the_learned_potential": {"cubic_cell_side_angstrom": 10.941, "positions_angstrom": {"Al": [[7.224, 6.59, 1.63], [0.907, 9.98, 7.243], [9.035, 9.616, 8.734], [1.287, 2.174, 8.371], [9.651, 3.315, 5.225], [7.822, 0.92, 6.371]], "La": [[0.444, 0.268, 0.142], [8.541, 0.748, 3.008], [2.525, 3.51, 5.026], [5.022, 2.832, 8.171], [5.313, 9.495, 5.66], [3.663, 8.888, 10.099], [10.272, 5.672, 3.13], [6.362, 4.857, 4.113], [6.188, 2.91, 0.989], [8.26, 6.953, 6.855]], "N": [[10.183, 4.599, 10.063], [9.365, 1.413, 5.531], [9.193, 3.589, 8.064], [8.29, 4.518, 5.599], [7.159, 0.186, 1.111], [1.199, 4.054, 8.057], [10.523, 7.262, 5.151], [8.42, 2.39, 10.923], [5.429, 7.151, 9.176], [2.071, 6.016, 6.325], [10.731, 8.927, 8.143], [9.218, 9.447, 3.912], [6.597, 5.048, 7.645], [6.84, 8.112, 0.593], [10.533, 6.181, 7.654], [2.562, 10.079, 3.009], [3.391, 0.142, 5.465], [2.818, 1.173, 1.237], [0.675, 10.039, 5.287], [9.204, 10.637, 10.177], [1.282, 3.802, 2.821], [4.983, 0.227, 7.648], [0.863, 1.926, 4.618], [3.637, 4.856, 1.802], [3.883, 4.952, 8.168], [7.714, 10.39, 7.499], [4.627, 9.875, 1.127], [3.075, 8.451, 5.173]], "O": [[10.654, 7.249, 10.208], [4.762, 0.86, 3.11], [9.721, 3.225, 3.43], [2.22, 1.347, 9.658], [4.434, 2.648, 10.399], [9.19, 6.176, 1.116], [0.054, 4.597, 5.417], [0.524, 0.815, 7.186], [2.529, 10.125, 7.909], [1.997, 3.501, 0.132], [0.831, 5.673, 1.096], [4.754, 6.876, 6.518], [6.573, 0.638, 5.035], [0.59, 8.324, 2.984], [1.864, 6.849, 8.813], [6.745, 1.083, 9.5], [10.746, 1.272, 2.143], [2.967, 7.457, 2.173], [6.72, 2.538, 3.318], [10.768, 2.055, 9.488], [1.726, 9.112, 0.592], [8.071, 6.973, 3.194], [5.53, 6.7, 2.676], [6.999, 4.834, 1.817], [2.867, 1.969, 7.307], [7.172, 8.107, 5.238], [4.865, 2.888, 5.012], [6.03, 9.577, 9.538], [7.098, 2.427, 7.01], [3.736, 5.894, 4.284], [6.694, 9.361, 3.018], [8.101, 8.033, 8.983]], "Si": [[0.28, 7.418, 8.716], [0.29, 2.489, 3.109], [0.363, 6.094, 6.061], [3.976, 6.261, 2.601], [7.778, 3.928, 7.118], [7.978, 0.729, 10.648], [6.301, 9.628, 1.365], [3.36, 6.892, 5.575], [10.686, 8.777, 4.372], [2.304, 5.392, 7.974], [9.484, 3.024, 9.806], [10.552, 4.614, 8.384], [1.969, 8.729, 2.154], [6.373, 10.79, 8.494], [3.718, 0.063, 2.062], [2.444, 9.947, 4.699], [3.396, 0.396, 7.114], [6.685, 8.058, 9.838], [5.199, 6.001, 7.975], [5.608, 1.697, 4.197], [0.03, 0.852, 5.581], [2.951, 2.173, 10.889], [10.424, 5.9, 0.126], [7.856, 8.479, 3.797], [2.041, 4.455, 1.451]]}}, "structure_relaxed_by_dft": {"cubic_cell_side_angstrom": 10.924, "positions_angstrom": {"Al": [[7.195, 6.57, 1.633], [0.949, 9.969, 7.263], [9.024, 9.593, 8.718], [1.321, 2.164, 8.46], [9.766, 3.235, 5.163], [7.863, 0.87, 6.402]], "La": [[0.345, 0.172, 0.05], [8.526, 0.815, 2.987], [2.508, 3.514, 5.171], [5.076, 2.784, 8.035], [5.283, 9.579, 5.403], [3.782, 8.257, 10.57], [10.155, 5.626, 3.162], [6.339, 4.847, 4.151], [5.987, 2.956, 0.934], [8.227, 6.954, 6.865]], "N": [[10.15, 4.591, 10.041], [9.368, 1.367, 5.518], [9.173, 3.644, 8.016], [8.363, 4.436, 5.444], [7.135, 0.176, 1.121], [1.215, 4.041, 8.044], [10.437, 7.269, 5.144], [8.298, 2.402, 10.827], [5.582, 6.859, 9.187], [2.04, 6.108, 6.33], [10.744, 8.933, 8.182], [9.198, 9.48, 3.861], [6.556, 5.018, 7.299], [6.72, 8.073, 0.568], [10.529, 6.199, 7.656], [2.465, 10.237, 2.95], [3.229, 0.223, 5.496], [3.551, 1.57, 1.399], [0.634, 10.031, 5.293], [9.136, 10.631, 10.164], [1.39, 3.813, 2.884], [5.032, 0.219, 7.471], [0.8, 2.0, 4.672], [3.587, 5.074, 1.601], [3.885, 4.912, 7.978], [7.725, 10.322, 7.509], [4.604, 9.812, 1.215], [3.047, 8.491, 5.029]], "O": [[10.638, 7.235, 10.228], [4.852, 0.497, 3.421], [9.755, 3.183, 3.344], [2.188, 1.318, 9.849], [4.346, 2.897, 10.189], [9.079, 6.154, 1.094], [0.088, 4.628, 5.394], [0.542, 0.822, 7.216], [2.544, 10.085, 7.952], [1.921, 3.465, 0.215], [0.737, 5.654, 1.154], [4.72, 6.959, 6.474], [6.696, 0.678, 5.033], [0.591, 8.33, 3.006], [1.876, 6.794, 8.872], [6.613, 0.957, 9.492], [10.869, 1.264, 2.093], [3.0, 7.589, 2.151], [6.593, 2.519, 3.24], [10.717, 2.055, 9.472], [1.697, 9.117, 0.59], [8.06, 6.975, 3.186], [5.503, 6.743, 2.732], [6.91, 4.831, 1.86], [2.885, 1.925, 7.456], [7.178, 8.126, 5.248], [4.853, 2.838, 5.065], [5.895, 9.389, 9.39], [7.17, 2.392, 7.002], [3.645, 5.894, 4.257], [6.685, 9.321, 3.014], [8.143, 8.0, 9.006]], "Si": [[0.296, 7.412, 8.741], [0.374, 2.492, 3.082], [0.341, 6.13, 6.052], [3.945, 6.324, 2.617], [7.82, 3.904, 6.967], [7.885, 0.737, 10.611], [6.286, 9.616, 1.374], [3.318, 6.958, 5.54], [10.636, 8.784, 4.37], [2.31, 5.392, 7.945], [9.417, 3.028, 9.758], [10.55, 4.619, 8.366], [1.922, 8.82, 2.173], [6.304, 10.658, 8.431], [3.83, 0.115, 2.137], [2.37, 10.007, 4.665], [3.388, 0.345, 7.146], [6.692, 7.963, 9.784], [5.208, 5.952, 7.826], [5.629, 1.663, 4.243], [0.044, 0.841, 5.609], [3.024, 2.258, 10.918], [10.346, 5.882, 0.14], [7.861, 8.479, 3.8], [2.011, 4.505, 1.467]]}}, "run_times": ["melt and quench on the learned potential PET-MAD-S 1.6 (with VASP's single points, to correct its pressure), 6 runs (98 to 101 atoms): 3,095 to 3,793 s each on 4 vCPUs (Intel Xeon).", "r²SCAN+rVV10 relaxation in VASP, 6 runs (98 to 101 atoms): 466 to 4,636 s each on 16 vCPUs (AMD EPYC).", "r²SCAN response to a field in VASP, 4 runs (98 atoms): 871 to 2,984 s each on 16 vCPUs (AMD EPYC, Intel Xeon).", "r²SCAN+rVV10 force constants in VASP, 4 runs (98 atoms): 718 to 1,255 s each on 16 vCPUs (AMD EPYC).", "r²SCAN+rVV10 elastic constants in VASP, 6 runs (98 to 101 atoms): 921 to 1,984 s each on 16 vCPUs (AMD EPYC).", "HSE06 levels in VASP, 4 runs (98 atoms): 199 to 245 s each on 16 vCPUs (AMD EPYC, Intel Xeon).", "r²SCAN optical spectrum in VASP, 4 runs (98 atoms): 595 to 1,161 s each on 16 vCPUs (AMD EPYC, Intel Xeon)."]}